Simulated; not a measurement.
{"formula": "K3NpPu3S8", "space_group": "R-3m", "property": "relaxed structure and formation energy", "method": {"name": "r²SCAN+rVV10", "program": "dft", "known_error": "On compounds of Pa to Cm in our tests, with or without rVV10, it missed over 50 measured formation enthalpies by 0.07 to 0.08 eV per atom and 147 volumes by 2.2% on average."}, "notes": ["A learned potential took the relaxation's first steps, and DFT finished it. No distortion of lower symmetry was looked for, except any that an order of spins or orbitals brings, so the crystal may be unstable against one.", "The values with spin–orbit coupling rest on a further run, with no atom moved and the spins started along c. All the others leave it out. With Pa to Cm we haven't tested the coupling's effect on the formation energy against measurement, and it can differ much between functionals and between programs.", "The hull is built from a list of measured and predicted phases of these elements, in the same method. Most of those were relaxed by a learned potential and then loosely by DFT, which in a few left the potential's cell as it was.", "In our tests the cohesive energies of Th to Cm missed by up to 1 eV per atom.", "The density takes Pu's mass number as 244.", "A label such as S1 counts that element's sites, in the structure's order.", "The formation energy is relative to bcc K, α-Np, distorted δ-Pu (not its usual form, antiferromagnetic in r²SCAN+rVV10, unlike the real metal) and orthorhombic S₈.", "Our list of phases has no other structure of this formula, so none was compared.", "A partly filled 5f shell has several states in r²SCAN, and a calculation can end in one that is up to 0.1 eV per atom above the lowest, with another gap and another ranking of the magnetic orders.", "The moments on neptunium and plutonium are the spins alone, without the orbital moment, which opposes the spin and is usually as large or larger. The real moments on neptunium and plutonium, and their order, may be quite different, or they may vanish. With five 5f electrons plutonium's real moment is about 1 μB at most, and with six it is zero, so a larger spin here doesn't mean a larger real moment.", "Neptunium and plutonium have no stable isotopes, so this crystal is radioactive.", "Its two gaps alone don't show whether spin–orbit coupling has inverted the bands.", "With spin–orbit coupling a gap in r²SCAN+rVV10 is usually too narrow, unless the bands are inverted, so it needn't be nearer the real one than the gap without.", "r²SCAN+rVV10 can choose the wrong magnetic order, or give one to a crystal that really has none."], "caution": "Some of these results are doubtful; see the notes after them.", "structure": {"cell": {"a": 8.207, "c": 21.852}, "sites": [["K", "9d", 0.5, 0, 0.5], ["Np", "3a", 0, 0, 0], ["Pu", "9e", 0.5, 0, 0], ["S", "6c", 0, 0, 0.2653], ["S", "18h", 0.1616, 0.8384, 0.0661]], "relaxed_in": "r²SCAN+rVV10", "before_relaxation": {"source": "a calculated one from the Alexandria database", "space_group": "R-3m", "cell": {"a": 8.179, "c": 22.242}, "sites": [["K", "9d", 0.5, 0, 0.5], ["Np", "3a", 0, 0, 0], ["Pu", "9e", 0.5, 0, 0], ["S", "6c", 0, 0, 0.2679], ["S", "18h", 0.1635, 0.8365, 0.0647]]}}, "values": {"formation_energy_eV_per_atom": -1.948, "energy_above_hull_meV_per_atom": 8, "cohesive_energy_eV_per_atom": 4.84, "band_gap_eV": 0.41, "gap_is_direct": false, "least_direct_gap_eV": 0.49, "density_g_per_cm3": 5.25, "volume_Å3_per_atom": 28.32, "magnetic_order": "ferromagnetic", "kind_of_order_is_decided_in_this_method": false, "net_moment_μB_per_formula_unit": 18.0, "formation_energy_with_spin_orbit_eV_per_atom": -1.931, "band_gap_with_spin_orbit_eV": 0.27, "dimensions_of_bonding": 3, "is_polar": false, "nearest_neighbours_Å": {"Np–S": 2.71, "Pu–S": 2.8, "K–S": 3.2}, "neighbours": {"K": "6 S (2 at 3.20 and 4 at 3.21 Å) [KS₆ octahedron, angles 77 to 103°]", "Np": "6 S at 2.71 Å [NpS₆ octahedron, angles 86 to 94°]", "Pu": "6 S (2 at 2.80 and 4 at 2.81 Å) [PuS₆ octahedron, angles 82 to 98°]", "S1": "3 Pu at 2.80 Å and 3 K at 3.20 Å", "S2": "1 Np at 2.71 Å, 2 Pu at 2.81 Å and 2 K at 3.21 Å"}, "lowest_mixture_of_other_formulas": [{"formula": "KPuS2", "space_group": "R-3m", "share_of_atoms": 0.533, "formation_energy_eV_per_atom": -1.972, "structure_is_by_analogy": true}, {"formula": "NpPu2S5", "space_group": "Pnma", "share_of_atoms": 0.267, "formation_energy_eV_per_atom": -2.064, "structure_is_by_analogy": true}, {"formula": "K2NpS3", "space_group": "C2/m", "share_of_atoms": 0.2, "formation_energy_eV_per_atom": -1.769, "structure_is_from": "Alexandria"}], "energy_above_that_mixture_meV_per_atom": 8}, "notes_on_the_results": {"notes": ["Through its 6 S, Np shares edges with 6 Pu. Through its 6 S, Pu shares edges with 2 Np and 4 Pu. That count leaves out K.", "The relaxed crystal is itself among the listed phases, one from Alexandria.", "The magnetic order is undecided, since the states that were compared may fill their orbitals differently.", "The band gap is indirect, from Γ to the zone-boundary point k = (0, 0.5, 1). Both edges of the gap belong to the majority spin. The least direct gap within one spin lies at the zone-boundary point k = (0, 0, 1.5). r²SCAN puts the filled 5f levels of neptunium and plutonium too high and the empty ones too low, so the real gap may be much wider than r²SCAN's. Here k is in the reciprocal axes of the conventional cell.", "A run with spin–orbit coupling can settle in several states, so it was started both afresh and from the saved density of a run without the coupling. The start from the density gives the values with the coupling, since it ended 47 meV per Np or Pu atom below the fresh start, which had no gap, or one under 0.05 eV. These starts can't rule out a still lower state. Each run that read the density was on the DFT code, and its time includes a repeat of the run that saved it."]}, "run_times": {"relaxation_and_ground_state": ["The learned potential PET-OMat, first guess at the structure, which DFT may not use (15 atoms): 9 s on 4 vCPUs (Intel Xeon).", "r²SCAN+rVV10 single point, 4 runs (15 atoms, spin-polarised): from 58 s (50 k-points, light settings) to 95 s (3×3×3 k-mesh, light settings) on 4 vCPUs, summing to 5.0 min.", "r²SCAN+rVV10 single point, 18 runs (spin-polarised): from 27 s (15 atoms, 4×4×4 k-mesh, light settings) to 9.1 min (15 atoms, 120 k-points) on 16 vCPUs (Intel Xeon), summing to 45 min.", "r²SCAN+rVV10 relaxation, 6 runs (spin-polarised): from 1.8 min (15 atoms, 4×4×4 k-mesh, 4 steps) to 16 min (15 atoms, 4×4×4 k-mesh, 5 steps) on 16 vCPUs (Intel Xeon), summing to 36 min.", "r²SCAN+rVV10 relaxation, 2 runs (spin-polarised, 4 steps): 7.9 min (30 atoms, 36 k-points) and 13 min (15 atoms, 120 k-points) on 32 vCPUs (Intel Xeon).", "r²SCAN+rVV10 single point with band energies, 3 runs (15 atoms, spin-polarised): from 38 s (3×3×3 k-mesh, bands at 13 k-points) to 81 s (98 k-points, bands at 18 k-points) on 16 vCPUs (Intel Xeon), summing to 3.2 min.", "r²SCAN+rVV10+SOC single point with band energies (15 atoms, 3×3×3 k-mesh, bands at 13 k-points): 4.2 min on 16 vCPUs (Intel Xeon).", "r²SCAN+rVV10+SOC single point with band energies, 2 runs (15 atoms, 3×3×3 k-mesh): 9.7 min (bands at 13 k-points) and 35 min (with a search for the band edges over many further k-points) on 4 vCPUs (Intel Xeon).", "Together these used 38 vCPU-hours."]}}